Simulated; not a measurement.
{"formula": "Ca2BiMnO6", "space_group": "P2_1/m", "property": "Bader charges", "method": {"name": "r²SCAN+U (U = 1.7 eV on Mn), with Bader's analysis of the density", "program": "our DFT code", "known_error": "In our tests on over 100 crystals, our DFT code's and VASP's mean charges of an element differed by 0.01 e in the median, and by about 0.3 e at most, in perchlorates, where our DFT code's match a calculation with all the electrons."}, "notes": ["A Bader charge is not an oxidation state: in a salt it's usually smaller, and in an alloy it also counts how the atoms share the space.", "Our own script averages the atoms' charges, and gives any maximum of the density on a bond between two like atoms of a non-metal or metalloid to those atoms.", "The values leave out spin–orbit coupling.", "The remaining notes are on the crystal's structure and ground state.", "In our tests on oxides, the gap in r²SCAN with a U missed measured ones by 0.5 eV on average, and was about as often too wide as too narrow.", "r²SCAN+U can choose the wrong magnetic order, or give one to a crystal that really has none."], "caution": "The crystal's structure or ground state is in some doubt; see the notes after the results.", "values": {"mean_charges_e": {"Ca": 1.61, "Bi": 2.57, "Mn": 1.84, "O": -1.27}, "mean_basin_volumes_Å3": {"Ca": 11.6, "Bi": 12.2, "Mn": 8.3, "O": 13.5}}, "structure": {"cell": {"a": 5.609, "b": 7.827, "c": 5.704, "beta": 93.8}, "sites": [["Ca", "2e", 0.0136, 0.25, 0.5383], ["Ca", "2e", 0.5236, 0.25, 0.0679], ["Bi", "2a", 0, 0, 0], ["Mn", "2d", 0.5, 0, 0.5], ["O", "2e", 0.1203, 0.25, 0.9464], ["O", "2e", 0.4133, 0.25, 0.4583], ["O", "4f", 0.1843, 0.5566, 0.709], ["O", "4f", 0.3179, 0.5523, 0.2074]], "relaxed_in": "r²SCAN+U (U = 1.7 eV on Mn)", "starting_structure": "a calculated one from the Open Quantum Materials Database"}, "ground_state": {"method": "r²SCAN+U", "program": "our DFT code", "energy_above_hull_meV_per_atom": 87, "magnetic_order": "antiferromagnetic"}, "notes_on_the_results": {"notes": ["The remaining notes are on the crystal's structure and ground state.", "Another structure of this formula, one from OQMD in space group Cmc2_1, lies 42 meV per atom below the crystal.", "The ground state's band edges weren't searched for again with spin–orbit coupling, so its gap with that may be too wide."]}, "run_times": {"this_property": ["Our DFT code, r²SCAN+U single point with Bader charges (40 atoms, 84 k-points, spin-polarised): 73 s on 16 vCPUs (AMD EPYC)."]}}